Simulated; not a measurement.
{"formula": "MgPdAgGa", "space_group": "F-43m", "property": "plasma frequency and Fermi velocity", "method": {"name": "r²SCAN", "program": "The DFT code and BoltzTraP2 26.3.1", "known_error": "In our tests on 28 metals, its plasma frequencies missed the measured ones by 13% in the median and were mostly too high, most of all in the magnets Fe and FeSn, at 1.7 and 2.6 times the measured."}, "notes": ["BoltzTraP2 interpolated the bands from 120 irreducible k-points. The sums over the Fermi surface are at 300 K, without spin–orbit coupling. The plasma frequency is Drude's, unscreened. All electrons are taken to have one mean free path λ, which isn't calculated. Correlations that make electrons heavier are left out."], "structure": {"cell": {"a": 6.327}, "sites": [["Mg", "4a", 0, 0, 0], ["Pd", "4c", 0.25, 0.25, 0.25], ["Ag", "4d", 0.75, 0.75, 0.75], ["Ga", "4b", 0.5, 0.5, 0.5]], "relaxed_in": "r²SCAN", "starting_structure": "a calculated one from the Open Quantum Materials Database"}, "values": {"plasma_frequency_eV": 8.26, "rms_fermi_velocity_1e5_m_per_s": 12.0, "resistivity_times_mean_free_path_1e-16_ohm_m2": 8.68}, "ground_state": {"method": "r²SCAN", "program": "dft", "energy_above_hull_meV_per_atom": 40, "magnetic_order": "none"}, "notes_on_the_results": {"notes": ["On their own k-mesh, these sums have 0.29 states per eV and atom at the Fermi level."]}, "run_times": {"this_property": ["r²SCAN single point with band energies, 3 runs (4 atoms, 9×9×9 k-mesh): from 9 s (bands at 56 k-points) to 19 s (bands at 320 k-points) on 4 vCPUs (AMD EPYC), summing to 38 s.", "BoltzTraP2, band interpolation and Boltzmann transport, 2 runs (4 atoms, 3 bands): 9 s (120 irreducible k-points) and 10 s (56 irreducible k-points) on 4 vCPUs (AMD EPYC).", "Together these used 3.8 vCPU-minutes."]}}